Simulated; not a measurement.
{"formula": "Sc4Co3Rh", "space_group": "Pmmm", "property": "magnetic ground state among collinear orders", "method": {"name": "r²SCAN", "program": "dft", "known_error": "On metals of V to Ni other than oxides and halides in our tests, it told rightly whether a magnet has a net moment or is an antiferromagnet in 82 of 96, made strong magnets' net moments 14% too large on average, and gave moments to 13 of 22 that have no magnetic order. Its competing phases and elements may have used any of our builds. Put on one zero, their energies agreed within 0.13 meV per atom in nine of ten, but about one magnetic run in fifty ended in another state."}, "notes": ["The moments are spins alone, and a site's is that within a sphere whose radius is about 0.4 of its atom's shortest bond.", "A label such as Sc3 counts that element's sites, in the structure's order.", "r²SCAN puts the magnetic metals Cr, Fe and Co too low in energy beside many of their compounds, so one that has been made can seem unstable, most of all where that element is among its competing phases.", "Plain r²SCAN's moments in the antiferromagnetic metals that we tested were about right where the measured ones are large, but 1 to 2 μB too high where those are about 2 μB or less. Plain r²SCAN also gives moments, small or large, to many metals that have no magnetic order."], "caution": "Some of these results are doubtful; see the notes after them.", "structure": {"cell": {"a": 3.172, "b": 4.458, "c": 8.931}, "sites": [["Sc", "1a", 0, 0, 0], ["Sc", "1c", 0, 0, 0.5], ["Sc", "2r", 0, 0.5, 0.2455], ["Co", "1f", 0.5, 0.5, 0], ["Co", "2s", 0.5, 0, 0.2489], ["Rh", "1h", 0.5, 0.5, 0.5]], "relaxed_in": "r²SCAN", "starting_structure": "a calculated one from the Alexandria database"}, "values": {"magnetic_order": "antiferromagnetic", "kind_of_order_is_decided_in_this_method": true, "net_moment_μB_per_formula_unit": 0.0, "site_moments_μB": {"Sc3": [0.08, -0.08], "Co1": [1.22, -1.22], "Co2": [1.21, -1.21], "Rh": [0.1, -0.1]}, "list_of_orders": [{"order": "spins opposed in all of the Co1–Co1 pairs at 3.15 Å, none of the Co1–Co2 pairs at 3.16 Å, none of the Co2–Co2 pairs at 4.48 Å and none of the Co1–Co1 pairs at 4.48 Å", "energy_meV_per_magnetic_atom": -4.0}, {"order": "the ground state's order (spins opposed in none of the Co1–Co1 pairs at 3.15 Å, half of the Co1–Co2 pairs at 3.16 Å, all of the Co2–Co2 pairs at 4.48 Å and all of the Co1–Co1 pairs at 4.48 Å)", "energy_meV_per_magnetic_atom": -3.3}, {"order": "parallel spins on Co1 and Co2", "energy_meV_per_magnetic_atom": 0}]}, "ground_state": {"method": "r²SCAN", "program": "dft", "energy_above_hull_meV_per_atom": 4}, "notes_on_the_results": {"notes": ["By their coarse meshes of k-points, the list's energies can be several meV off.", "Spins are opposed in half of the Co1–Co2 pairs at 3.15 Å and in none of the Co1–Co1 pairs at 3.17 Å. The spins form alternating (012) layers, 3.2 Å apart.", "This is the lowest state found from 20 collinear starts. The list's distances and energies, per Co, are from rougher runs with fewer k-points, on the structure relaxed from parallel spins. With the two compared states relaxed and with the full k-points, this state lies 12.7 meV per Co below the state whose large Co spins are parallel. The order that is lowest in the list has no final run to set against this one, so the pattern of the opposed spins is in doubt. The list leaves out further states, from +26 up.", "In its magnetic order, a distortion strains the crystal by up to 0.9% and shifts atoms by up to 0.02 Å, which is averaged out in the structure that is given."]}}